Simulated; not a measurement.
{"formula": "BaScO3", "space_group": "Pm-3m", "property": "orbital make-up of the electronic states", "method": {"name": "r²SCAN, with Löwdin's projections of the states", "program": "our DFT code", "known_error": "In our tests on 61 crystals, our DFT code and VASP agreed within 0.05 eV on a centre and 1 point on a share nine times in ten, but another choice of orbitals often changes a share by 10 to 60% of itself, and typically moves a centre by 0.1 eV, or by 0.3 for an early metal's d and 0.7 for a metal's p."}, "notes": ["Our DFT code projects the states on free atoms' orbitals, made orthogonal by Löwdin's method, and our own script averages over energy, so counts and shares are approximate.", "A shell's centre is the mean energy of the middle 80% of its filled states, over all its element's atoms, and its marks are the means around their 10% and 90% points. Its count includes its share of the bonds, so a formally empty shell has one too.", "What a shell has below the lowest energy that is counted, as in the 2s bands of N, O and F, is left out, so its count can be short.", "Energies are from the Fermi level, and states are counted down to −12 eV, or −17 for Ba 5p. A shell may have gaps between its marks, so its centre is a mean and needn't be a level. Weight in a distant band can pull a mark far out, and the centre too.", "Densities of states are of both spins, and are converged to about 5%, except beside narrow peaks and in dips. Those at the Fermi level are averaged over about 0.1 eV, so beside a steep edge they take in its tail.", "The rest of the states lies in shells that aren't named, such as most elements' outer s, or in no orbital, as between the atoms. Most metals' empty p shells aren't projected on, so their neighbours' counts and shares take in part of that weight.", "The empty d shell of Ba is projected on for the shares, and not for the counts.", "The d shells of Ba and Sc are wide enough to take in part of the neighbours' states, so their weight in the filled states and at the Fermi level can be too high.", "These states are calculated without spin–orbit coupling, which would split Ba 5p.", "The remaining notes are on the crystal's structure and ground state.", "Without a U, r²SCAN can turn an insulating oxide or halide with moments into a metal.", "r²SCAN can give a metal moments that are too large, or that the real one lacks, and can choose the wrong order."], "structure": {"cell": {"a": 4.177}, "sites": [["Ba", "1a", 0, 0, 0], ["Sc", "1b", 0.5, 0.5, 0.5], ["O", "3c", 0, 0.5, 0.5]], "relaxed_in": "r²SCAN", "starting_structure": "a calculated one from the Materials Project"}, "values": {"filled_shells": {"Ba 5p": {"electrons_per_atom": 5.9, "centre_eV": -10.42, "lower_mark_eV": -10.7, "upper_mark_eV": -9.8}, "Sc 3d": {"electrons_per_atom": 1.3, "centre_eV": -2.12, "lower_mark_eV": -3.4, "upper_mark_eV": -1.1}, "O 2p": {"electrons_per_atom": 5.0, "centre_eV": -1.56, "lower_mark_eV": -2.7, "upper_mark_eV": -0.4}}, "states_at_the_fermi_level_per_eV_per_atom": 0.69, "mean_states_per_eV_per_atom_in_ranges_from_the_fermi_level": {"−1.5 to 0 eV": 0.97, "−0.3 to 0 eV": 0.75, "0 to 0.3 eV": 0.5, "0 to 1.5 eV": 0.13}, "shares_at_the_fermi_level_percent": {"O 2p": 94, "Ba 5d": 2, "Sc 3d": 2, "the rest": 3}, "states_at_the_fermi_level_per_eV_per_atom_of_its_element": {"Ba 5d": 0.073, "Sc 3d": 0.06, "O 2p": 1.07}}, "ground_state": {"method": "r²SCAN", "program": "our DFT code", "energy_above_hull_meV_per_atom": 101, "magnetic_order": "ferromagnetic"}, "notes_on_the_results": {"notes": ["Within 1.5 eV of the Fermi level the density of states, per eV and atom and averaged over about 0.1 eV, is highest (1.37) at the lower end of that range. Within 1.5 eV of the Fermi level it is lowest (0.000) at the upper end of that range."]}, "run_times": {"this_property": ["Our DFT code, r²SCAN single point with density of states, 2 runs (5 atoms, 9×9×9 k-mesh, 16×16×16 k-mesh for the density of states, spin-polarised): 19 to 21 s each on 4 vCPUs (AMD EPYC).", "Of these, the runs added for the analysis of the shells (methods run: r²SCAN) used 76 vCPU-seconds.", "Of these, the runs added for the analysis of the Fermi level (methods run: r²SCAN) used 84 vCPU-seconds.", "A calculation may also rest on runs that weren't added for it."]}}